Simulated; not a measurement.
{"formula": "BaSrAl4", "space_group": "Imm2", "property": "Bader charges", "method": {"name": "r²SCAN, with Bader's analysis of the density", "program": "our DFT code", "known_error": "In our tests on over 100 crystals, our DFT code's and VASP's mean charges of an element differed by 0.01 e in the median, and by about 0.3 e at most, in perchlorates, where our DFT code's match a calculation with all the electrons."}, "notes": ["Sites are numbered by element in the order of the structure's list, and are given only where an element's atoms differ by 0.05 e or more.", "A Bader charge is not an oxidation state: in a salt it's usually smaller, and in an alloy it also counts how the atoms share the space.", "Our own script averages the atoms' charges, and gives any maximum of the density on a bond between two like atoms of a non-metal or metalloid to those atoms.", "Electrons between the atoms, as in an electride, count as an atom's unless the density has a maximum there."], "values": {"mean_charges_e": {"Ba": 1.04, "Sr": 1.28, "Al": -0.58}, "charges_of_unlike_sites_e": {"Al1": -0.61, "Al2": -0.56}, "mean_basin_volumes_Å3": {"Ba": 27.9, "Sr": 20.9, "Al": 27.2}}, "structure": {"cell": {"a": 4.884, "b": 8.19, "c": 7.881}, "sites": [["Ba", "2a", 0, 0, 0], ["Sr", "2b", 0, 0.5, 0.1135], ["Al", "4d", 0, 0.1763, 0.4065], ["Al", "4d", 0, 0.3259, 0.7251]], "relaxed_in": "r²SCAN", "starting_structure": "a calculated one from the Alexandria database"}, "ground_state": {"method": "r²SCAN", "program": "our DFT code", "energy_above_hull_meV_per_atom": 12, "magnetic_order": "none"}, "run_times": {"this_property": ["Our DFT code, r²SCAN single point with Bader charges (6 atoms, 576 k-points): 17 s on 4 vCPUs (AMD EPYC)."]}}